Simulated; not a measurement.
{"formula": "Ti2FeNiBi2", "space_group": "I-42d", "property": "dielectric response", "method": {"name": "PBEsol+U (U = 3.5 eV on Fe, 6.2 eV on Ni and 4 eV on Ti) perturbation theory, at 0 K", "program": "dft", "known_error": "In our tests of PBEsol on magnetic insulators, nearly all with a U, the electronic permittivity was typically 17% above the measured one (17 crystals, whose mean errors ran from 5 to 40%), and the static one typically 15% off, mostly too high, and at worst by about 43% (19, many measured at room temperature)."}, "notes": ["The values leave out spin–orbit coupling.", "The remaining notes are on the crystal's structure and ground state.", "r²SCAN puts the magnetic metals Cr, Fe and Co too low in energy beside many of their compounds, so one that has been made can seem unstable, most of all where that element is among its competing phases.", "Without spin–orbit coupling, the gap in r²SCAN of a compound of Pb, Bi or Po can be far wider than the real one, as it is in PbTe and Bi₂Te₃.", "r²SCAN can choose the wrong magnetic order, or give one to a crystal that really has none."], "caution": "Some of these results are doubtful; see the notes after them.", "values": {"static_permittivity": null, "electronic_permittivity": null, "ionic_permittivity": null, "refractive_index": null, "principal_refractive_indices": null, "birefringence": null, "reflectance_below_the_gap": null, "electronic_polarisability_Å3_per_formula_unit": null, "static_permittivity_tensor": null, "electronic_permittivity_tensor": null, "born_charges_e": null, "infrared_active_frequencies_cm-1": null, "permittivity_that_each_adds": null, "other_optical_frequencies_cm-1": null, "highest_polar_longitudinal_frequency_cm-1": null}, "structure": {"cell": {"a": 6.053, "c": 12.083}, "sites": [["Ti", "8d", 0.2384, 0.25, 0.125], ["Fe", "4a", 0, 0, 0], ["Ni", "4b", 0, 0, 0.5], ["Bi", "8d", 0.7458, 0.25, 0.125]], "relaxed_in": "r²SCAN", "starting_structure": "a calculated one from the Open Quantum Materials Database"}, "ground_state": {"method": "r²SCAN", "program": "dft", "energy_above_hull_meV_per_atom": 46, "magnetic_order": "ferrimagnetic"}, "notes_on_the_results": {"notes": ["Those differ slightly, which adds to the error of any difference between the runs, and can by itself fail a check.", "No permittivity is given. In r²SCAN the gap is under 0.3 eV, so the crystal was relaxed again in PBEsol+U, with a U of 3.5 eV on Fe, 6.2 eV on Ni and 4 eV on Ti. These results are for that crystal, and the structure that is given is the one from which it began. The new cell is 12.9% larger. Its largest moment is 2.9 μB, against the ground state's 1.5. In PBEsol+U the crystal has no gap, so it screens a steady field completely."]}, "run_times": {"this_property": ["r²SCAN+U single point, 11 runs (12 atoms, spin-polarised): from 18 s (3×3×3 k-mesh, light settings) to 3.3 min (75 k-points) on 4 vCPUs (Intel Xeon), summing to 15 min.", "r²SCAN+U search for the lowest filling of the orbitals, 2 runs (12 atoms, 16 k-points, spin-polarised, light settings): 2.6 to 4.5 min each on 4 vCPUs (Intel Xeon).", "r²SCAN+U relaxation (12 atoms, 200 k-points, spin-polarised, 8 steps): 9.2 min on 16 vCPUs (Intel Xeon).", "r²SCAN+U single point (12 atoms, 392 k-points, spin-polarised): 2.0 min on 16 vCPUs (Intel Xeon).", "r²SCAN+U single point (12 atoms, 3×3×3 k-mesh, spin-polarised, light settings): 40 s on 4 vCPUs (Intel Xeon).", "r²SCAN+U relaxation, 3 runs (12 atoms, spin-polarised): from 4.3 min (392 k-points, 3 steps) to 4.7 min (147 k-points, 5 steps) on 16 vCPUs (Intel Xeon), summing to 13 min.", "PBEsol+U single point, 6 runs (12 atoms, spin-polarised): from 13 s (3×3×3 k-mesh, light settings) to 2.1 min (392 k-points) on 4 vCPUs (Intel Xeon), summing to 4.2 min.", "PBEsol+U search for the lowest filling of the orbitals, 2 runs (12 atoms, 16 k-points, spin-polarised, light settings): 20 to 97 s each on 4 vCPUs (Intel Xeon).", "PBEsol+U single point, 3 runs (12 atoms, 75 k-points, spin-polarised): 58 s to 2.6 min each on 4 vCPUs (Intel Xeon), summing to 5.8 min.", "PBEsol+U relaxation (12 atoms, 200 k-points, spin-polarised, 6 steps): 47 s on 16 vCPUs (Intel Xeon).", "PBEsol+U single point with band energies (12 atoms, 392 k-points, bands at 99 k-points, spin-polarised): 38 s on 16 vCPUs (Intel Xeon).", "Together these used 9.3 vCPU-hours."]}}